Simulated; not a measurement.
{"formula": "KBeCrTe3", "space_group": "Cmcm", "property": "magnetic ground state among collinear orders", "method": {"name": "r²SCAN+rVV10", "program": "dft", "known_error": "On metals of V to Ni other than oxides and halides in our tests, it told rightly whether a magnet has a net moment or is an antiferromagnet in 82 of 96, made strong magnets' net moments 14% too large on average, and gave moments to 13 of 22 that have no magnetic order. Its competing phases and elements may have used any of our builds. Put on one zero, their energies agreed within 0.13 meV per atom in nine of ten, but about one magnetic run in fifty ended in another state."}, "notes": ["The moments are spins alone, and a site's is that within a sphere whose radius is about 0.4 of its atom's shortest bond.", "A label such as Te1 counts that element's sites, in the structure's order.", "The values with spin–orbit coupling rest on a further run, with no atom moved and the spins started along c. All the others leave it out.", "The polarisation is averaged over about 0.1 eV.", "Moments that are too large can reverse the polarisation's sign, as they do in iron.", "In our tests, without rVV10, r²SCAN made most magnetic metals' net moments too large, a few by over half. A weak moment can be several times too large, and even a large one may not be real."], "caution": "Some of these results are doubtful; see the notes after them.", "values": {"magnetic_order": "ferromagnetic", "kind_of_order_is_decided_in_this_method": false, "net_moment_μB_per_formula_unit": 3.01, "magnetisation_T": 0.21, "site_moments_μB": {"Cr": 3.24, "Te1": -0.07, "Te2": -0.07}, "spin_polarisation_at_fermi_level_percent": 80, "with_spin_orbit": {"sizes_of_spin_moments_μB": {"Cr": 3.28}, "net_spin_moment_μB_per_formula_unit": 3.07}, "without_it_on_the_same_k_points": {"sizes_of_spin_moments_μB": {"Cr": 3.25}, "net_spin_moment_μB_per_formula_unit": 3.02}, "list_of_orders": [{"order": "parallel spins", "energy_meV_per_magnetic_atom": 0}, {"order": "spins opposed in none of the Cr–Cr pairs at 4.01 Å, none at 5.34 Å and all at 7.91 Å", "energy_meV_per_magnetic_atom": 0.9}, {"order": "spins opposed in none of the Cr–Cr pairs at 4.01 Å, all at 5.34 Å and none at 7.91 Å", "energy_meV_per_magnetic_atom": 8.5}, {"order": "spins opposed in none of the Cr–Cr pairs at 4.01 Å, all at 5.34 Å and all at 7.91 Å", "energy_meV_per_magnetic_atom": 8.7}]}, "structure": {"cell": {"a": 4.013, "b": 15.308, "c": 10.688}, "sites": [["K", "4c", 0, 0.2515, 0.25], ["Be", "4c", 0, 0.5376, 0.25], ["Cr", "4a", 0, 0, 0], ["Te", "4c", 0, 0.9403, 0.25], ["Te", "8f", 0, 0.3812, 0.5537]], "relaxed_in": "r²SCAN+rVV10", "starting_structure": "a calculated one from the Open Quantum Materials Database"}, "ground_state": {"method": "r²SCAN+rVV10", "program": "dft", "energy_above_hull_meV_per_atom": 33}, "notes_on_the_results": {"notes": ["By their coarse meshes of k-points, the list's energies can be several meV off.", "The magnetic order is undecided, since the lowest states are too close to rank with confidence. One of them has opposed spins and no net moment, and the values are for another. The pairs that Te bridges at over 140° are Cr–Te–Cr at 5.34 Å (142°).", "This is the lowest state found from nine collinear starts. The list's distances and energies, per Cr, are from rougher runs with fewer k-points, on the structure relaxed from parallel spins. With the full k-points, and relaxed only where that promised a gain, the best other state lies 0.9 meV per Cr higher. The list leaves out further states, from +14.1 up.", "It isn't a half-metal: the minority spin has a gap of 1.60 eV, but the Fermi level lies 0.07 eV below it."]}}